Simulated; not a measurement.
{"formula": "HfS2", "space_group": "P6_3/mmc", "property": "point defect", "of": {"defect": "O on S's site"}, "method": {"name": "DD-RSH-CAM supercell at one k-point, with the atoms held where r²SCAN+rVV10 left them after a search in PBEsol, and corrected for its size", "program": "VASP 6.6.1, with our DFT code for the band gap and the permittivities, and pydefect 0.10.1 for the correction", "known_error": "This sort of defect wasn't checked systematically, but donors' levels deeper than 0.1 eV were 0.4 eV from measured ones on average, and anion vacancies' 0.2 eV."}, "notes": ["Charges from +2 to −2 were calculated, in a supercell of 54 atoms whose images lie 10.9 Å apart. There, at one mean-value k-point, away from Γ, VASP relaxed 16 defect structures with PBEsol, and then, with r²SCAN+rVV10, the best at each charge that the defect held. A relaxation stops, often at its first step in the second functional, once it is predicted to gain under 4 meV more in the first or 8 meV in the second, and that gain is counted. One that runs out of steps may have up to 50 meV left. The size correction (after Kumagai and Oba) uses a static permittivity of 4 to 32 by axis.", "An electron that might trap itself beside it wasn't sought. Only the nearest neighbours are listed, so longer bonds may be left out.", "The remaining notes are on the crystal's structure and ground state.", "The gap in r²SCAN+rVV10 is typically 20 to 30% too narrow, by our tests."], "caution": "The crystal's structure or ground state is in some doubt; see the notes after the results.", "values": {"host_band_gap_eV": 2.22, "stable_charges": [0], "transition_levels": []}, "structure": {"cell": {"a": 3.63, "c": 12.9}, "sites": [["Hf", "2a", 0, 0, 0], ["S", "4f", "1/3", "2/3", 0.1114]], "relaxed_in": "r²SCAN+rVV10", "starting_structure": "a calculated one from the Alexandria database"}, "ground_state": {"method": "r²SCAN+rVV10", "program": "our DFT code", "energy_above_hull_meV_per_atom": 26, "magnetic_order": "none"}, "notes_on_the_results": {"notes": ["VASP then ran DD-RSH-CAM on one of the defect's structures and on the perfect cell, with the atoms held. Those are the states that were stable in r²SCAN or might become so, and the hybrid hasn't tested any other charge. The valence-band top is the perfect cell's highest level, moved by r²SCAN's step from its k-point to the true top, and the gap of 2.2 eV is DD-RSH-CAM's by our DFT code. These values leave out spin–orbit coupling, which narrows the ground state's gap by 0.03 eV. DD-RSH-CAM's share of exact exchange falls from 100% at short range to 15% at long range, which is the inverse of the crystal's electronic permittivity, and is half way between at 0.4 Å. Where a band edge is made of d levels whose shell isn't full, DD-RSH-CAM's gap can be far too wide: by 1 to 3 eV in the monoxides from MnO to NiO (Liu et al., 2020, J. Phys.: Condens. Matter 32, 015502). In our tests it is 0.7 eV too wide in TiO₂, whose shell is empty, and in LiCoO₂, whose cobalt has no moment, it is 6.5 eV where HSE06 gives 4.2.", "The defect is neutral at every Fermi level, with no level found in the gap. No positive state was found to be stable in the gap. No negative state was found to be stable in the gap.", "Counting from the valence-band top, the study from r²SCAN+rVV10's energies, in HSE06's gap of 1.9 eV, has no level in the gap.", "At a charge of 0, it has 3 Hf at 2.10 Å, where S had 3 Hf at 2.54 Å, and lies 0.8 Å off the site.", "The remaining notes are on the crystal's structure and ground state.", "The crystal lies 26 meV per atom above another structure of this formula, in space group P-3m1."]}, "run_times": {"this_property": ["Our DFT code, r²SCAN DFPT permittivity and Born charges with their ground state (6 atoms, 192 k-points, 576-point k-mesh for the density and further k-points of its own for the field's response): 57 s on 4 vCPUs (AMD EPYC).", "Our DFT code, RPA@r²SCAN dielectric matrix at one q-point with its ground state (6 atoms, 9 k-points, 1,322 empty bands, 150 eV screening cutoff): 16 s on 16 vCPUs (AMD EPYC).", "Our DFT code, DD-RSH-CAM single point (6 atoms, 192 k-points): 37 s on 16 vCPUs (AMD EPYC).", "Our DFT code, DD-RSH-CAM's screened stand-in single point with band energies (6 atoms, 192 k-points, bands at 1 k-point): 50 s on 16 vCPUs (AMD EPYC).", "Our DFT code, r²SCAN single point, 2 runs (6 atoms): 3 s (98 k-points) and 3 s (300 k-points) on 4 vCPUs (AMD EPYC).", "Our DFT code, r²SCAN single point with band energies, 3 runs (6 atoms): from 4 s (98 k-points, bands at 35 k-points) to 8 s (192 k-points, bands at 4 k-points) on 4 vCPUs (AMD EPYC), summing to 17 s.", "Our DFT code, HSE06 single point with band energies (6 atoms, 192 k-points, bands at 1 k-point): 39 s on 16 vCPUs (AMD EPYC).", "Our DFT code, r²SCAN DFPT Γ-point phonons, permittivity and Born charges with their ground state (6 atoms, 192 k-points, 576-point k-mesh for the density and further k-points of its own for the field's response): 39 s on 16 vCPUs (AMD EPYC).", "pydefect, finite-size charge corrections, 18 runs: 2 to 4 s each on 4 vCPUs (Intel Xeon), summing to 42 s.", "Its runs, timed or not, include those on the perfect crystal, and the semilocal search for the defect's structures."]}}